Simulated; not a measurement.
{"kind": "the pinning of a ferroelectric domain wall by a point defect", "material": "GaN", "phase": "wurtzite (P6₃mc), whose non-polar parent has flat hexagonal layers. That phase is assumed, and needn't be the stable one, nor switch in practice", "condition": "on its own relaxed lattice", "wall": "180° wall on (10-10), the zigzag inversion boundary IDB*", "defect": "B in place of Ga paired with Sc in place of Ga, neutral", "site": "at (0.333, 0.667, 0) and (−0.667, −0.333, 0) of the non-polar parent's cell", "method": "Plane-wave PAW DFT at 0 K, with no applied field and no zero-point energy, in our DFT code, whose builds are named with the runs below. The main method is r²SCAN+rVV10, on whose forces the structures were relaxed. The periodic cell has 216 sites and two walls, and is 25 Å long. Its vectors are held at the clean cell's, midway through a step. The defect repeats every 9.5 Å along the wall, one to 99 Å², and every energy is for that area. One wall was put at 4 places, 2.8 Å apart. At each, the defect began on its own site, wherever the switching had carried that, and its diffusion wasn't searched. Deep in a domain the defect lies 7.8 Å or more from either wall. Each time DFT relaxed it, the learned potential PET-MAD then relaxed 11 shaken copies, and DFT tried the lowest other forms that it found, and those from the wall's other places, if any. A wall's stated distance leaves out any slide or lean of under a fifth of a step. At its lowest place, the host's moves and any empty site count from a clean cell whose wall lies only about there, which can shift them by 0.1 Å or more. A climbing elastic band joins each place to the next. It began on the clean wall's path, and on another too where PET-MAD found a lower one from other orders of the moving rows. The wall was held flat, so that all the rows of atoms in one plane reverse together, and PET-MAD proposed the band's steps. A wall that moves row by row meets lower barriers. The values in r²SCAN, PBEsol, LDA and HSE06 are single points on the main method's structures, stretched to each one's own lattice, which tend to agree better than separate relaxations would. Our DFT code's energies are on a shifted 2×2×1 k-mesh, at a cutoff of 540 eV (510 in HSE06). Its search for lower electronic states was on for each of those points, which were closed shells, without spin.", "numerical_checks": "For 55 cases in AlN, GaN and ZnO, a cell of 1.5 or 2 times the area, with longer columns, changed 54 bindings by 0.012 eV on average (7% of their mean size, and 0.15 eV at most, though some under 0.04 eV rose by half or more), and one by 0.22 eV, or 46% (GaN's N vacancy with a charge of +3, which took another form in the wider cell). But the barrier through the defect, less the clean wall's, fell in 46 of the 47 that have one, on average by about 100% of its mean size, and in nine enough to change its sign. For three defects in PbTiO₃, at 2.25 times the area, those two changes were 27% and 87%. For six at HfO₂'s Pbca wall, at twice the area, they were 7% and 104%, and for a charged vacancy the second changed sign. At another of HfO₂'s (010) walls three bindings fell by 8 to 38%, most for a charged vacancy that had held the wall partway through a step. So barriers, and such bindings, hold only for the cell that is named. Other walls of fluorites, and the niobates, hadn't been compared so. In 16 cases VASP's bindings on the same structures differed by 4% on average. Three times as many shaken copies changed none of 15 defects in AlN, HfO₂ and PbTiO₃ by over 1 meV, but shakes can miss a lower form altogether. Only fluorites can have had such starts, and the method says if they did. ", "series": ["The 180° wall on (10-10), the zigzag inversion boundary IDB*, in GaN, on its own relaxed lattice, with a defect at (0.333, 0.667, 0) and (−0.667, −0.333, 0) of the non-polar parent's cell, in a supercell of 216 sites, changing the defect"], "lab_check": "No measured barrier or binding energy was found, nor any directly measured wall energy, so those are unchecked. The main method met five of six marks on walls' structure and gap, which were set beforehand. At GaN's (10-10) wall one domain's Ga layers lie 7.5 pm along c from the other's N layers, against a measured 8 ± 1 (7% less), and the wall expands by 4.7 pm, against 0 ± 4, which is the miss (1.7% of the planes' spacing; Labat et al., doi:10.1021/acsnano.5b03857). That plane is lower than (11-20), as is seen. The gap there is unchanged within 0.4%, where luminescence suggests a fall of 0.55% (arXiv:1607.04036). That met its mark only barely, so small changes of a gap shouldn't be trusted. In GaN with 31% Sc, the steps between facing columns are 2% larger for the metals, and 15% smaller for N, than those imaged in a film that its authors modelled at that share (arXiv:2312.08645).", "frame": "The wall lies in the xy plane, with the domain A above it and B below, and a step moves it upwards, so that B grows. From the non-polar parent, A's cations are shifted against its anions towards +x, and B's towards −x, and at a 90° wall both towards +z as well. A row is a line of atoms along x.", "meanings": "The binding energy is how far the lowest of the wall's places lies below the defect deep in the domain that it prefers. It's about zero or negative for a defect that repels the wall. The highest climb is the largest rise from any place to a later one as the wall passes, where steps beyond those calculated are taken to have the clean barrier.", "binding_energy_eV": {"r²SCAN+rVV10": 0.258, "r²SCAN": 0.263, "PBEsol": 0.249, "LDA": 0.248, "HSE06": 0.27}, "energy_deep_in_B_less_that_deep_in_A_eV": {"r²SCAN+rVV10": 0.0, "r²SCAN": 0.0, "PBEsol": 0.0, "LDA": 0.0, "HSE06": 0.0}, "clean_wall's_barrier_eV": {"r²SCAN+rVV10": 3.439, "r²SCAN": 3.418, "PBEsol": 3.305, "LDA": 3.459, "HSE06": 3.425}, "highest_climb_to_pass_the_defect_upwards_and_downwards_eV": {"r²SCAN+rVV10": [3.697, 3.697], "r²SCAN": [3.681, 3.681], "PBEsol": [3.554, 3.554], "LDA": [3.706, 3.706], "HSE06": [3.695, 3.695]}, "agreement": "The methods agree on the sign of the defect's binding energy to the wall, and span 8% of the largest value. The methods agree on the sign of the highest climb to pass the defect, in the harder direction, less the clean wall's barrier, and span 8% of the largest value.", "as_the_wall_passes": {"states": ["defect deep in A", "wall 5.0 Å below the pair's middle", "top of band 1", "wall 2.3 Å below the pair's middle", "top of band 2", "wall 0.5 Å above the pair's middle", "top of band 3", "wall 3.2 Å above the pair's middle", "defect deep in B"], "energies_eV": {"r²SCAN+rVV10": [0.0, -0.009, 3.405, -0.152, 2.916, -0.258, 3.027, -0.158, 0.0], "r²SCAN": [0.0, -0.009, 3.385, -0.142, 2.905, -0.263, 2.99, -0.154, 0.0], "PBEsol": [0.0, -0.008, 3.265, -0.147, 2.771, -0.249, 2.919, -0.16, 0.0], "LDA": [0.0, -0.009, 3.422, -0.167, 2.898, -0.248, 3.069, -0.166, 0.0], "HSE06": [0.0, -0.007, 3.389, -0.138, 2.922, -0.27, 2.993, -0.157, 0.0]}}, "in_r²SCAN+rVV10": {"clean_wall_energy_mJ_per_m2": 343, "single_domain": {"lattice_Å": {"a": 3.177, "c": 5.174}, "change_of_polarisation_as_the_wall_passes_by_Berry_phases_µC_per_cm2": 268.4}, "deep_in_A": {"B in place of Ga": {"distances_to_the_nearest_counter_ions_Å": [1.61, 1.65, 1.69, 1.69, 3.26], "Bader_charge": 2.19}, "Sc in place of Ga": {"distances_to_the_nearest_counter_ions_Å": [2.04, 2.06, 2.07, 2.1, 3.11], "Bader_charge": 1.9}, "from_the_first_part_to_the_second_Å": [-0.04, 1.6, -2.7], "furthest_move_of_a_host_atom": "N, by 0.37 Å"}, "deep_in_B": {"B in place of Ga": {"distances_to_the_nearest_counter_ions_Å": [1.61, 1.65, 1.69, 1.69, 3.26], "Bader_charge": 2.19}, "Sc in place of Ga": {"distances_to_the_nearest_counter_ions_Å": [2.04, 2.06, 2.07, 2.1, 3.11], "Bader_charge": 1.9}, "from_the_first_part_to_the_second_Å": [0.04, 1.6, -2.7], "furthest_move_of_a_host_atom": "N, by 0.37 Å"}, "at_the_lowest_of_the_wall's_places": {"B in place of Ga": {"distances_to_the_nearest_counter_ions_Å": [1.6, 1.64, 1.65, 1.7, 3.33], "Bader_charge": 2.21}, "Sc in place of Ga": {"distances_to_the_nearest_counter_ions_Å": [2.02, 2.06, 2.08, 2.08, 3.12], "Bader_charge": 1.9}, "from_the_first_part_to_the_second_Å": [-0.76, 1.6, -2.76], "furthest_move_of_a_host_atom": "N, by 0.39 Å"}}, "from_the_last_filled_level_to_the_first_empty_one_on_the_k-mesh_deep_in_A_deep_in_B_and_at_the_lowest_place_eV": {"r²SCAN+rVV10": [3.28, 3.28, 3.28], "HSE06": [4.11, 4.11, 4.11], "with_the_walls_and_no_defect": {"r²SCAN+rVV10": 3.28, "HSE06": 4.11}}, "structure_in_r²SCAN+rVV10": {"about": "The atoms within 3.9 Å of the first-named part of the defect at the lowest of the wall's places, in Å from it.", "atoms": ["B 0.000 0.000 0.000", "N -0.211 -0.028 -1.590", "N -0.612 -1.318 0.758", "N 1.651 0.047 0.076", "N -0.614 1.411 0.729", "Ga 1.756 0.040 -1.868", "Ga 2.467 -1.524 0.867", "Ga -0.057 -1.487 2.654", "Ga -0.092 -3.068 -0.013", "Ga 2.463 1.623 0.868", "Ga -0.062 1.595 2.637", "Ga -2.588 -1.476 0.799", "Ga -2.588 1.593 0.793", "Ga -0.078 3.190 0.006", "Ga -0.812 -1.508 -2.727", "Sc -0.755 1.599 -2.759", "N -3.334 0.057 -0.054", "N 1.883 -1.531 2.714", "N 1.883 -3.122 -0.020", "N -0.178 -3.115 -1.946", "N -0.710 0.058 3.610", "N 1.879 1.644 2.714", "N 1.897 3.229 -0.008", "N -0.155 3.326 -1.911"]}, "run_times": ["r²SCAN+rVV10 relaxation of the unit cell in our DFT code, with starts or steps proposed by the learned potential PET-MAD, and its Berry phases (4 atoms): 25 s on 8 vCPUs (AMD EPYC).", "r²SCAN+rVV10 relaxations and elastic bands of a clean wall in our DFT code, with starts or steps proposed by the learned potential PET-MAD (36 atoms): 317 s on 8 vCPUs (AMD EPYC).", "r²SCAN+rVV10 single points in our DFT code, with a search for lower electronic states (36 atoms): 57 s on 8 vCPUs (AMD EPYC).", "r²SCAN+rVV10 relaxations and elastic bands of the clean wall in the defect's cell, in our DFT code, with starts or steps proposed by the learned potential PET-MAD (216 atoms): 1,372 s on 32 vCPUs (AMD EPYC).", "r²SCAN+rVV10 relaxations of the defect with the wall at one place, in our DFT code, with starts or steps proposed by the learned potential PET-MAD, 6 runs (216 atoms): 174 to 323 s each on 16 vCPUs (AMD EPYC).", "r²SCAN+rVV10 relaxations in our DFT code, where the defect's forms at the wall's places differed, from each other's: 5 s on 16 vCPUs (AMD EPYC).", "r²SCAN+rVV10 elastic bands of one step of the wall, in our DFT code, with starts or steps proposed by the learned potential PET-MAD, 3 runs (216 atoms): 1,398 to 2,482 s each on 16 vCPUs (AMD EPYC).", "r²SCAN+rVV10 single points in our DFT code, with a search for lower electronic states, 2 runs (216 atoms): 288 to 2,368 s each on 16 vCPUs (AMD EPYC, Intel Xeon).", "r²SCAN relaxation of the unit cell in our DFT code, with starts or steps proposed by the learned potential PET-MAD, and its Berry phases (4 atoms): 25 s on 8 vCPUs (AMD EPYC).", "r²SCAN single points in our DFT code, with a search for lower electronic states, 2 runs (216 atoms): 179 to 3,443 s each on 16 vCPUs (AMD EPYC, Intel Xeon).", "PBEsol relaxation of the unit cell in our DFT code, with starts or steps proposed by the learned potential PET-MAD, and its Berry phases (4 atoms): 22 s on 8 vCPUs (AMD EPYC).", "PBEsol single points in our DFT code, with a search for lower electronic states, 2 runs (216 atoms): 154 to 399 s each on 16 vCPUs (AMD EPYC).", "LDA relaxation of the unit cell in our DFT code, with starts or steps proposed by the learned potential PET-MAD, and its Berry phases (4 atoms): 28 s on 8 vCPUs (AMD EPYC).", "LDA single points in our DFT code, with a search for lower electronic states, 2 runs (216 atoms): 149 to 1,509 s each on 16 vCPUs (AMD EPYC, Intel Xeon).", "HSE06 relaxation of the unit cell in our DFT code, with starts or steps proposed by the learned potential PET-MAD (4 atoms): 28 s on 8 vCPUs (AMD EPYC).", "HSE06 single points in our DFT code, with a search for lower electronic states (216 atoms): 109 s on one H200.", "HSE06 single points in our DFT code, with a search for lower electronic states (216 atoms): 22,582 s on 32 vCPUs (Intel Xeon)."]}